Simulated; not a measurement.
{"series": "A molecule breaks one of a surface atom's bonds (the etchant: Cl₂; the proton's relay: none; the surface: Si(100)-(2×1), with one Cl on each dimer atom; the site: 1; the bond: to *SiCl (a dimer bond); the atom's end groups: Cl; the atom's bonds to the solid: 3)", "what_changes": "the reacting element", "about": "These values are gathered from the members' own records, and the series may have further members that aren't given here. A pair of members is compared in the methods that have both. The methods disagree on it if two put it in opposite orders, each by more than any stated margin, and it's otherwise too close to tell if one is within that margin. Signs are counted likewise. A percentage is null where the mean size is within the margin. Agreement between methods doesn't show that they're right.", "quantities": [{"quantity": "the adsorption energy, in eV", "methods_and_checks": [{"for": ["Ge"], "about": "Plane-wave PAW DFT on slabs in the DFT code, with no zero-point terms. A learned potential proposed the structures, r²SCAN+rVV10 converged them, and any other method is a single point on those. Where 17 saddles from the same search were set against experiments, mostly for small molecules on silicon and metals, r²SCAN+rVV10's energy from the gas was off by 0.38 eV on average (70% of their mean size), and too low in 16. Against seven measured activation energies of eliminations from silanes, halodisilanes and germanes in the gas, r²SCAN+rVV10 with zero-point terms was off by 0.18 eV on average (8%), and missed our mark on the changes between like reactions (0.28 eV off, or about 100% of their mean size). On those molecules ωB97M-V (7%) and CCSD(T) (5%) met our marks. The highest step of one atom's removal didn't predict the measured activation energies of eight whole etches of Si and SiO₂, and missed our mark. Three of those, all by halogens or their atoms, had a stage for which no path to a stable product was found, and the other five were off by 0.8 eV on average (about 80%). RPBE has no dispersion term, so can put a state that dispersion binds, as it does a large adsorbed molecule, far too high. The methods' agreement is therefore also counted without it. A value “on a cluster” is a hybrid's on the slab, corrected to the named method on a cluster that is cut from it, and so isn't independent of that hybrid's."}, {"for": ["Si"], "about": "Plane-wave PAW DFT on slabs in the DFT code, with no zero-point terms. A learned potential proposed the structures, r²SCAN+rVV10 converged them, and any other method is a single point on those. Where 17 saddles from the same search were set against experiments, mostly for small molecules on silicon and metals, r²SCAN+rVV10's energy from the gas was off by 0.38 eV on average (70% of their mean size), and too low in 16. Against seven measured activation energies of eliminations from silanes, halodisilanes and germanes in the gas, r²SCAN+rVV10 with zero-point terms was off by 0.18 eV on average (8%), and missed our mark on the changes between like reactions (0.28 eV off, or about 100% of their mean size). On those molecules ωB97M-V (7%) and CCSD(T) (5%) met our marks. The highest step of one atom's removal didn't predict the measured activation energies of eight whole etches of Si and SiO₂, and missed our mark. Three of those, all by halogens or their atoms, had a stage for which no path to a stable product was found, and the other five were off by 0.8 eV on average (about 80%). RPBE has no dispersion term, so can put a state that dispersion binds, as it does a large adsorbed molecule, far too high. The methods' agreement is therefore also counted without it."}], "members": [{"member": "Si", "note": "Its own record lists a doubt. A search for the etchant's first reaction there has a record of its own.", "r²SCAN+rVV10": -0.18, "HSE06-D3(BJ)": -0.19, "rev-vdW-DF2": -0.16, "RPBE": 0.12, "ωB97M-V": -0.17}]}, {"quantity": "the reaction energy, in eV", "methods_and_checks": [{"for": ["Ge"], "about": "Plane-wave PAW DFT on slabs in the DFT code, with no zero-point terms. A learned potential proposed the structures, r²SCAN+rVV10 converged them, and any other method is a single point on those. Where 17 saddles from the same search were set against experiments, mostly for small molecules on silicon and metals, r²SCAN+rVV10's energy from the gas was off by 0.38 eV on average (70% of their mean size), and too low in 16. Against seven measured activation energies of eliminations from silanes, halodisilanes and germanes in the gas, r²SCAN+rVV10 with zero-point terms was off by 0.18 eV on average (8%), and missed our mark on the changes between like reactions (0.28 eV off, or about 100% of their mean size). On those molecules ωB97M-V (7%) and CCSD(T) (5%) met our marks. The highest step of one atom's removal didn't predict the measured activation energies of eight whole etches of Si and SiO₂, and missed our mark. Three of those, all by halogens or their atoms, had a stage for which no path to a stable product was found, and the other five were off by 0.8 eV on average (about 80%). RPBE has no dispersion term, so can put a state that dispersion binds, as it does a large adsorbed molecule, far too high. The methods' agreement is therefore also counted without it. A value “on a cluster” is a hybrid's on the slab, corrected to the named method on a cluster that is cut from it, and so isn't independent of that hybrid's."}, {"for": ["Si"], "about": "Plane-wave PAW DFT on slabs in the DFT code, with no zero-point terms. A learned potential proposed the structures, r²SCAN+rVV10 converged them, and any other method is a single point on those. Where 17 saddles from the same search were set against experiments, mostly for small molecules on silicon and metals, r²SCAN+rVV10's energy from the gas was off by 0.38 eV on average (70% of their mean size), and too low in 16. Against seven measured activation energies of eliminations from silanes, halodisilanes and germanes in the gas, r²SCAN+rVV10 with zero-point terms was off by 0.18 eV on average (8%), and missed our mark on the changes between like reactions (0.28 eV off, or about 100% of their mean size). On those molecules ωB97M-V (7%) and CCSD(T) (5%) met our marks. The highest step of one atom's removal didn't predict the measured activation energies of eight whole etches of Si and SiO₂, and missed our mark. Three of those, all by halogens or their atoms, had a stage for which no path to a stable product was found, and the other five were off by 0.8 eV on average (about 80%). RPBE has no dispersion term, so can put a state that dispersion binds, as it does a large adsorbed molecule, far too high. The methods' agreement is therefore also counted without it."}], "members": [{"member": "Si", "note": "Its own record lists a doubt. A search for the etchant's first reaction there has a record of its own.", "r²SCAN+rVV10": -1.62, "HSE06-D3(BJ)": -1.54, "rev-vdW-DF2": -1.43, "RPBE": 0.04, "ωB97M-V": -1.82}]}]}